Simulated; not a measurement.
{"formula": "BiCdSe2Cl", "space_group": "C2/m", "property": "relaxed structure and formation energy", "method": {"name": "r²SCAN+rVV10", "program": "dft"}, "notes": ["A learned potential took the relaxation's first steps, and DFT finished it. No distortion of lower symmetry was looked for, except any that an order of spins or orbitals brings, so the crystal may be unstable against one.", "The values with spin–orbit coupling rest on a further run, with no atom moved. All the others leave it out. In our tests on four compounds of Pb, formation energies lay 0.12 eV per atom below measured enthalpies on average without the coupling, and 0.03 below with it.", "The hull is built from a list of measured and predicted phases of these elements, in the same method. Most of those were relaxed by a learned potential and then loosely by DFT, which in a few left the potential's cell as it was.", "Without spin–orbit coupling, which lowers free atoms of Tl, Pb, Bi and Po, the cohesive energy is too high.", "A label such as Cd1 counts that element's sites, in the structure's order.", "Without spin–orbit coupling, the gap in r²SCAN+rVV10 of a compound of Pb, Bi or Po can be far wider than the real one, as it is in PbTe and Bi₂Te₃.", "With spin–orbit coupling a gap in r²SCAN+rVV10 is usually too narrow, so it needn't be nearer the real one than the gap without."], "values": {"formation_energy_eV_per_atom": -0.784, "energy_above_hull_meV_per_atom": 15, "cohesive_energy_eV_per_atom": 2.9, "band_gap_eV": 1.62, "gap_is_direct": true, "least_direct_gap_eV": 1.62, "density_g_per_cm3": 6.51, "volume_Å3_per_atom": 26.28, "magnetic_order": "none", "formation_energy_with_spin_orbit_eV_per_atom": -0.731, "band_gap_with_spin_orbit_eV": 1.27, "least_direct_gap_with_spin_orbit_eV": 1.27, "dimensions_of_bonding": 3, "is_polar": false, "nearest_neighbours_Å": {"Cd–Se": 2.69, "Cd–Cl": 2.73, "Bi–Se": 2.74}, "neighbours": {"Bi": "5 Se (1 at 2.74, 2 at 2.83 and 2 at 3.07 Å)", "Cd1": "2 Se at 2.69 Å and 4 Cl at 2.73 Å [CdSe₂Cl₄ octahedron, angles 84 to 96°]", "Cd2": "6 Se (2 at 2.70 and 4 at 2.83 Å) [CdSe₆ octahedron, angles 85 to 95°]", "Se1": "2 Cd at 2.69 and 2.70 Å and 2 Bi at 2.83 Å", "Se2": "3 Bi (1 at 2.74 and 2 at 3.07 Å) and 2 Cd at 2.83 Å", "Cl": "2 Cd at 2.73 Å (96° apart)"}, "lowest_mixture_of_other_formulas": [{"formula": "Bi2Se3", "space_group": "R-3m", "share_of_atoms": 0.5, "formation_energy_eV_per_atom": -0.439, "structure_is_from": "the Materials Project"}, {"formula": "CdCl2", "space_group": "R-3m", "share_of_atoms": 0.3, "formation_energy_eV_per_atom": -1.429, "structure_is_from": "the Materials Project"}, {"formula": "CdSe", "space_group": "P6_3mc", "share_of_atoms": 0.2, "formation_energy_eV_per_atom": -0.726, "structure_is_from": "the Materials Project"}], "energy_above_that_mixture_meV_per_atom": 9}, "structure": {"cell": {"a": 13.214, "b": 4.077, "c": 9.764, "beta": 92.37}, "sites": [["Bi", "4i", 0.2712, 0, 0.2953], ["Cd", "2a", 0, 0, 0], ["Cd", "2c", 0, 0, 0.5], ["Se", "4i", 0.087, 0, 0.7553], ["Se", "4i", 0.3587, 0, 0.555], ["Cl", "4i", 0.3723, 0, 0.9221]], "relaxed_in": "r²SCAN+rVV10", "before_relaxation": {"source": "a calculated one from the Alexandria database", "space_group": "C2/m", "cell": {"a": 13.606, "b": 4.124, "c": 9.942, "beta": 92.42}, "sites": [["Bi", "4i", 0.2727, 0, 0.3009], ["Cd", "2a", 0, 0, 0], ["Cd", "2c", 0, 0, 0.5], ["Se", "4i", 0.0891, 0, 0.7528], ["Se", "4i", 0.3586, 0, 0.5562], ["Cl", "4i", 0.3783, 0, 0.9182]]}}, "notes_on_the_results": {"notes": ["Through its 5 Se, Bi shares edges with 4 Bi and 3 Cd, and corners with 4 Cd. Through its 2 Se and 4 Cl, Cd1 shares edges with 2 Cd, and corners with 4 Bi and 2 Cd (Cd–Se–Cd 130°). Through its 6 Se, Cd2 shares edges with 6 Bi and 2 Cd, and corners with 4 Bi and 2 Cd (Cd–Se–Cd 130°).", "The formation energy is relative to rhombohedral Bi, hcp Cd, trigonal Se and Cl₂ molecules.", "The crystal lies 15 meV per atom above another structure of this formula, one from our own calculations in space group Pnma. That structure has a formation energy of −0.799 eV per atom and 25.9 Å³ per atom, and is listed with 20 atoms in its primitive cell. On its own mesh of k-points, that structure's gap is 2.0 eV in r²SCAN+rVV10.", "No moments survive from a start with parallel spins.", "The band gap is direct, at the zone-boundary point k = (1, 0, 0). Here k is in the reciprocal axes of the conventional cell."], "on_the_method": {"known_error": "On compounds with a large volume per atom in our tests, it missed measured formation enthalpies by 0.06 eV per atom and volumes by 1.7% on average. Its competing phases and elements may have used any of our builds. Put on one zero, their energies agreed within 0.13 meV per atom in nine of ten, but about one magnetic run in fifty ended in another state."}}, "run_times": {"relaxation_and_ground_state": ["The learned potential PET-MAD, first guess at the structure, which DFT may not use (10 atoms): 10 s on 4 vCPUs (AMD EPYC).", "r²SCAN+rVV10 single point, 3 runs (10 atoms): from 11 s (24 k-points) to 33 s (40 k-points, spin-polarised) on 4 vCPUs (Intel Xeon), summing to 67 s.", "r²SCAN+rVV10 relaxation (10 atoms, 40 k-points, 7 steps): 13 s on 16 vCPUs (Intel Xeon).", "r²SCAN+rVV10 single point with band energies, 2 runs (10 atoms, 40 k-points): 6 s (bands at 47 k-points) and 12 s (bands at 98 k-points) on 16 vCPUs (AMD EPYC).", "r²SCAN+rVV10 single point with band energies (10 atoms, 40 k-points, bands at 25 k-points): 27 s on 4 vCPUs (Intel Xeon).", "r²SCAN+rVV10+SOC single point with band energies, 2 runs (10 atoms, 24 k-points): 7 s (bands at 12 k-points) and 18 s (with a search for the band edges over many further k-points) on 16 vCPUs.", "Together these used 22 vCPU-minutes."]}}